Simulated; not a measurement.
{"series": "Responses to fields and strains: Hf0.5Zr0.5O2 with n Mg on cation sites and n anion vacancies, in a cell of 32 formula units, as a (111) film at +2% strain", "what_changes": "the number n", "about": "These values are gathered from the members' own records, and the series may have further members that aren't given here. A pair of members is compared in the methods that have both. The methods disagree on it if two put it in opposite orders, each by more than any stated margin, and it's otherwise too close to tell if one is within that margin. Signs are counted likewise. A percentage is null where the mean size is within the margin. Agreement between methods doesn't show that they're right.", "quantities": [{"quantity": "the polar phase's static permittivity normal to the film", "methods_and_checks": ["DFT, for one domain at 0 K, from structures that the learned potential PET-MAD proposed. Each functional has its own relaxations. Against measurements, the static permittivity of stress-free cells in r²SCAN+rVV10 had errors of −31 to +145% (8 values) in HfO2 and its alloys and −11 to +27% (6 values) in ZrO2 and its alloys."], "members": [{"member": "n = 0 (Hf16Zr16O64)", "r²SCAN+rVV10": 23.8, "r²SCAN": 24.7, "PBEsol": 25.2, "LDA": 23.6}, {"member": "n = 1 (Zr16Hf15MgO63)", "r²SCAN+rVV10": 24.4, "r²SCAN": 24.8, "PBEsol": 25.7, "LDA": 25.6}, {"member": "n = 2 (Hf15Zr15Mg2O62)", "r²SCAN+rVV10": 26.2, "r²SCAN": 26.7, "PBEsol": 27.2, "LDA": 26.6}], "agreement": {"margin": 0.3, "all methods": {"on_each_member's_sign": {"agree": 3, "disagree": 0}, "on_each_pair's_order": {"agree": 2, "disagree": 0, "too_close_to_tell": 1}}, "r²SCAN against r²SCAN+rVV10": {"on_each_member's_sign": {"agree": 3, "disagree": 0}, "on_each_pair's_order": {"agree": 2, "disagree": 0, "too_close_to_tell": 1}, "mean_difference": 0.6, "mean_absolute_difference_as_percent_of_the_mean_size": 2.4, "mean_absolute_difference_in_changes_between_members_as_percent_of_their_mean_size": 20.8}, "PBEsol against r²SCAN+rVV10": {"on_each_member's_sign": {"agree": 3, "disagree": 0}, "on_each_pair's_order": {"agree": 3, "disagree": 0}, "mean_difference": 1.23, "mean_absolute_difference_as_percent_of_the_mean_size": 5.0, "mean_absolute_difference_in_changes_between_members_as_percent_of_their_mean_size": 16.7}, "LDA against r²SCAN+rVV10": {"on_each_member's_sign": {"agree": 3, "disagree": 0}, "on_each_pair's_order": {"agree": 3, "disagree": 0}, "mean_difference": 0.467, "mean_absolute_difference_as_percent_of_the_mean_size": 2.4, "mean_absolute_difference_in_changes_between_members_as_percent_of_their_mean_size": 58.3}}}, {"quantity": "the polar phase's e33, in C/m²", "methods_and_checks": ["DFT, for one domain at 0 K, from structures that the learned potential PET-MAD proposed. Each functional has its own relaxations. Signs are for an axis along the polarisation, as counted from the fluorite structure. This quantity wasn't checked against measurements in HfO2 or ZrO2."], "members": [{"member": "n = 0 (Hf16Zr16O64)", "r²SCAN+rVV10": -1.49, "r²SCAN": -1.49, "PBEsol": -1.42, "LDA": -1.47}, {"member": "n = 1 (Zr16Hf15MgO63)", "r²SCAN+rVV10": -1.22, "r²SCAN": -1.27, "PBEsol": -1.17, "LDA": -1.12}, {"member": "n = 2 (Hf15Zr15Mg2O62)", "r²SCAN": -0.71, "PBEsol": -0.67, "LDA": -0.64}]}, {"quantity": "the polar phase's d33 with its plane clamped, in pm/V", "methods_and_checks": ["DFT, for one domain at 0 K, from structures that the learned potential PET-MAD proposed. Each functional has its own relaxations. Signs are for an axis along the polarisation, as counted from the fluorite structure. This quantity wasn't checked against measurements in HfO2 or ZrO2."], "members": [{"member": "n = 0 (Hf16Zr16O64)", "r²SCAN+rVV10": -1.32, "r²SCAN": -1.55, "PBEsol": -1.1, "LDA": -0.76}, {"member": "n = 1 (Zr16Hf15MgO63)", "r²SCAN+rVV10": 0.47, "r²SCAN": -0.37, "PBEsol": 0.59, "LDA": 2.88}, {"member": "n = 2 (Hf15Zr15Mg2O62)", "r²SCAN": 3.65, "PBEsol": 3.9, "LDA": 4.48}]}, {"quantity": "the monoclinic phase's static permittivity normal to the film, with its long axis (when stress-free) at about 55° to the film's normal, its twofold axis at about 55° to the film's normal and the normal within its obtuse angle", "methods_and_checks": ["DFT, for one domain at 0 K, from structures that the learned potential PET-MAD proposed. Each functional has its own relaxations. Against measurements, the static permittivity of stress-free cells in r²SCAN+rVV10 had errors of −31 to +145% (8 values) in HfO2 and its alloys and −11 to +27% (6 values) in ZrO2 and its alloys."], "members": [{"member": "n = 0 (Hf16Zr16O64)", "r²SCAN+rVV10": 20.5, "r²SCAN": 20.9, "PBEsol": 21.3, "LDA": 20.2}, {"member": "n = 1 (Zr16Hf15MgO63)", "r²SCAN+rVV10": 20.5, "r²SCAN": 20.9, "PBEsol": 21.3, "LDA": 20.2}, {"member": "n = 2 (Hf15Zr15Mg2O62)", "r²SCAN+rVV10": 19.1, "r²SCAN": 19.5, "PBEsol": 19.9, "LDA": 19.0}], "agreement": {"margin": 0.2, "all methods": {"on_each_member's_sign": {"agree": 3, "disagree": 0}, "on_each_pair's_order": {"agree": 2, "disagree": 0, "too_close_to_tell": 1}}, "r²SCAN against r²SCAN+rVV10": {"on_each_member's_sign": {"agree": 3, "disagree": 0}, "on_each_pair's_order": {"agree": 2, "disagree": 0, "too_close_to_tell": 1}, "mean_difference": 0.4, "mean_absolute_difference_as_percent_of_the_mean_size": 2.0, "mean_absolute_difference_in_changes_between_members_as_percent_of_their_mean_size": 0.0}, "PBEsol against r²SCAN+rVV10": {"on_each_member's_sign": {"agree": 3, "disagree": 0}, "on_each_pair's_order": {"agree": 2, "disagree": 0, "too_close_to_tell": 1}, "mean_difference": 0.8, "mean_absolute_difference_as_percent_of_the_mean_size": 4.0, "mean_absolute_difference_in_changes_between_members_as_percent_of_their_mean_size": 0.0}, "LDA against r²SCAN+rVV10": {"on_each_member's_sign": {"agree": 3, "disagree": 0}, "on_each_pair's_order": {"agree": 2, "disagree": 0, "too_close_to_tell": 1}, "mean_difference": -0.233, "mean_absolute_difference_as_percent_of_the_mean_size": 1.2, "mean_absolute_difference_in_changes_between_members_as_percent_of_their_mean_size": 14.3}}}, {"quantity": "the tetragonal phase's static permittivity normal to the film, with its fourfold axis at about 55° to the film's normal", "methods_and_checks": ["DFT, for one domain at 0 K, from structures that the learned potential PET-MAD proposed. Each functional has its own relaxations. Against measurements, the static permittivity of stress-free cells in r²SCAN+rVV10 had errors of −31 to +145% (8 values) in HfO2 and its alloys and −11 to +27% (6 values) in ZrO2 and its alloys."], "members": [{"member": "n = 1 (Zr16Hf15MgO63)", "note": "In every method the tetragonal cell has distorted with the cell's own period, and only 29 to 37% of the Hf and Zr that could have eight bonds keep them. That can halve its permittivity.", "r²SCAN+rVV10": 27.0, "r²SCAN": 27.6, "PBEsol": 28.3, "LDA": 26.4}, {"member": "n = 2 (Hf15Zr15Mg2O62)", "note": "In every method the tetragonal cell has distorted with the cell's own period, and only 40% of the Hf and Zr that could have eight bonds keep them. That can halve its permittivity.", "r²SCAN+rVV10": 23.5, "r²SCAN": 24.7, "PBEsol": 25.0, "LDA": 23.1}], "agreement": {"margin": 0.3, "all methods": {"on_each_member's_sign": {"agree": 2, "disagree": 0}, "on_each_pair's_order": {"agree": 1, "disagree": 0}}, "r²SCAN against r²SCAN+rVV10": {"on_each_member's_sign": {"agree": 2, "disagree": 0}, "on_each_pair's_order": {"agree": 1, "disagree": 0}, "mean_difference": 0.9, "mean_absolute_difference_as_percent_of_the_mean_size": 3.6, "mean_absolute_difference_in_changes_between_members_as_percent_of_their_mean_size": 17.1}, "PBEsol against r²SCAN+rVV10": {"on_each_member's_sign": {"agree": 2, "disagree": 0}, "on_each_pair's_order": {"agree": 1, "disagree": 0}, "mean_difference": 1.4, "mean_absolute_difference_as_percent_of_the_mean_size": 5.5, "mean_absolute_difference_in_changes_between_members_as_percent_of_their_mean_size": 5.7}, "LDA against r²SCAN+rVV10": {"on_each_member's_sign": {"agree": 2, "disagree": 0}, "on_each_pair's_order": {"agree": 1, "disagree": 0}, "mean_difference": -0.5, "mean_absolute_difference_as_percent_of_the_mean_size": 2.0, "mean_absolute_difference_in_changes_between_members_as_percent_of_their_mean_size": 5.7}}}]}